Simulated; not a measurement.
{"formula": "NaPaSe2", "space_group": "R-3m", "property": "band gap", "method": {"name": "HSE06, without phonons or spin–orbit coupling", "program": "dft", "known_error": "In our tests HSE06 left no gap in two magnets that are measured to have one of about 1 eV or more."}, "notes": ["The calculation keeps the crystal's symmetry, so it could miss a gap that needs orbitals or charges to order, or atoms to pair.", "The remaining notes are on the crystal's structure and ground state.", "Few compounds of Pa have been made, so a missing competing phase is likelier than usual.", "A partly filled 5f shell has several states in r²SCAN, and a calculation can end in one that is up to 0.1 eV per atom above the lowest, with another gap and another ranking of the magnetic orders.", "r²SCAN puts the filled 5f levels of protactinium too high and the empty ones too low, which can close a gap.", "r²SCAN+rVV10 can give a metal moments that are too large, or that the real one lacks, and can choose the wrong order."], "caution": "The crystal's structure or ground state is in some doubt; see the notes after the results.", "structure": {"cell": {"a": 4.049, "c": 21.441}, "sites": [["Na", "3a", 0, 0, 0], ["Pa", "3b", 0, 0, 0.5], ["Se", "6c", 0, 0, 0.2483]], "relaxed_in": "r²SCAN+rVV10", "starting_structure": "a calculated one from the Open Quantum Materials Database"}, "values": {"band_gap_eV": 0.0}, "ground_state": {"method": "r²SCAN+rVV10", "program": "dft", "energy_above_hull_meV_per_atom": 32, "band_gap_eV": 0.0, "band_gap_with_spin_orbit_eV": 0.0, "magnetic_order": "antiferromagnetic"}, "notes_on_the_results": {"notes": ["The remaining notes are on the crystal's structure and ground state.", "The ground state's moments on protactinium are the spins alone, without the orbital moments that spin–orbit coupling brings. The real moments on protactinium, and their order, may be quite different, or they may vanish.", "A distortion to a lower symmetry strains the crystal by up to 1.3%, which is averaged out in the structure that is given.", "Spin–orbit coupling takes the ground state's density of states at the Fermi level from 0.41 to 0.58 per eV per atom. So large a change may come from a sharp peak, and is then unreliable."]}, "run_times": {"this_property": ["HSE06 single point with band energies (8 atoms, 98 k-points, bands at 7 k-points, spin-polarised): 7.7 min on 16 vCPUs (Intel Xeon).", "PBEsol+U single point, 5 runs (8 atoms, 15 k-points, spin-polarised): 13 s to 2.5 min each on 4 vCPUs (Intel Xeon), summing to 5.3 min.", "PBEsol+U search for the lowest filling of the orbitals (8 atoms, 15 k-points, spin-polarised, light settings): 25 s on 4 vCPUs (Intel Xeon).", "PBEsol+U single point, with its SCF unconverged (8 atoms, 15 k-points, spin-polarised): 3.2 min on 4 vCPUs (Intel Xeon).", "HSE06 single point with band energies, with its SCF unconverged, 2 runs (8 atoms, 98 k-points, bands at 7 k-points, spin-polarised): 3.9 to 9.4 min each on 16 vCPUs (Intel Xeon).", "Together these used 6.2 vCPU-hours."]}}